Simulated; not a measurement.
{"formula": "Ti3V3Sn2", "space_group": "Pmm2", "property": "orbital make-up of the electronic states", "method": {"name": "r²SCAN, with Löwdin's projections of the states", "program": "our DFT code", "known_error": "In our tests on 61 crystals, our DFT code and VASP agreed within 0.05 eV on a centre and 1 point on a share nine times in ten, but another choice of orbitals often changes a share by 10 to 60% of itself, and typically moves a centre by 0.1 eV, or by 0.3 for an early metal's d and 0.7 for a metal's p."}, "notes": ["Our DFT code projects the states on free atoms' orbitals, made orthogonal by Löwdin's method, and our own script averages over energy, so counts and shares are approximate.", "A shell's centre is the mean energy of the middle 80% of its filled states, over all its element's atoms, and its marks are the means around their 10% and 90% points. Its count includes its share of the bonds, so a formally empty shell has one too.", "Energies are from the Fermi level, and states are counted down to −17 eV. A shell may have gaps between its marks, so its centre is a mean and needn't be a level. Weight in a distant band can pull a mark far out, and the centre too.", "Densities of states are of both spins, and are converged to about 5%, except beside narrow peaks and in dips. Those at the Fermi level are averaged over about 0.1 eV, so beside a steep edge they take in its tail.", "The rest of the states lies in shells that aren't named, such as most elements' outer s, or in no orbital, as between the atoms. Most metals' empty p shells aren't projected on, so their neighbours' counts and shares take in part of that weight.", "These states are calculated without spin–orbit coupling, which would split Sn 5p.", "The remaining notes are on the crystal's structure and ground state.", "r²SCAN can give a metal moments that are too large, or that the real one lacks, and can choose the wrong order.", "r²SCAN's large moments on V made several metals' volumes over 5% too large in our tests."], "caution": "The crystal's structure or ground state is in some doubt; see the notes after the results.", "values": {"filled_shells": {"Ti 3d": {"electrons_per_atom": 3.0, "centre_eV": -1.43, "lower_mark_eV": -3.7, "upper_mark_eV": -0.2}, "V 3d": {"electrons_per_atom": 3.9, "centre_eV": -1.47, "lower_mark_eV": -3.3, "upper_mark_eV": -0.5}, "Sn 5s": {"electrons_per_atom": 1.3, "centre_eV": -8.48, "lower_mark_eV": -9.2, "upper_mark_eV": -6.1}, "Sn 5p": {"electrons_per_atom": 3.3, "centre_eV": -3.27, "lower_mark_eV": -4.9, "upper_mark_eV": -1.4}}, "states_at_the_fermi_level_per_eV_per_atom": 0.84, "mean_states_per_eV_per_atom_in_ranges_from_the_fermi_level": {"−1.5 to 0 eV": 1.12, "−0.3 to 0 eV": 0.97, "0 to 0.3 eV": 0.82, "0 to 1.5 eV": 0.91}, "shares_at_the_fermi_level_percent": {"Ti 3d": 51, "V 3d": 36, "Sn 5p": 4, "the rest": 9}, "states_at_the_fermi_level_per_eV_per_atom_of_its_element": {"Ti 3d": 1.15, "V 3d": 0.8, "Sn 5s": 0.012, "Sn 5p": 0.14}}, "structure": {"cell": {"a": 5.14, "b": 5.111, "c": 5.159}, "sites": [["Ti", "1a", 0, 0, 0], ["Ti", "2h", 0.5, 0.2485, 0.2523], ["V", "1a", 0, 0, 0.5035], ["V", "2f", 0.2475, 0.5, 0.758], ["Sn", "1b", 0, 0.5, 0.2602], ["Sn", "1c", 0.5, 0, 0.7507]], "relaxed_in": "r²SCAN", "starting_structure": "a calculated one from the Open Quantum Materials Database"}, "ground_state": {"method": "r²SCAN", "program": "our DFT code", "energy_above_hull_meV_per_atom": 91, "magnetic_order": "antiferromagnetic"}, "notes_on_the_results": {"notes": ["Within 1.5 eV of the Fermi level the density of states, per eV and atom and averaged over about 0.1 eV, is highest (1.81) at the lower end of that range. Within 1.5 eV of the Fermi level it is lowest (0.55) at −0.40 eV.", "The remaining notes are on the crystal's structure and ground state.", "In its magnetic order, a distortion strains the crystal by up to 1.7% and shifts atoms by up to 0.05 Å, which is averaged out in the structure that is given."]}, "run_times": {"this_property": ["Our DFT code, r²SCAN single point with density of states (16 atoms, 175 k-points, 1,053-point k-mesh for the density of states, spin-polarised): 3.9 min on 16 vCPUs (Intel Xeon)."]}}